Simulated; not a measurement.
{"formula": "Sc5SiTe4", "space_group": "I4/m", "property": "relaxed structure and formation energy", "method": {"name": "r²SCAN", "program": "dft", "known_error": "On compounds other than oxides and halides in our tests, it missed measured formation enthalpies by 0.06 eV per atom and volumes by 1.6% on average. Its competing phases and elements may have used any of our builds. Put on one zero, their energies agreed within 0.13 meV per atom in nine of ten, but about one magnetic run in fifty ended in another state."}, "notes": ["A learned potential took the relaxation's first steps, and DFT finished it. No distortion of lower symmetry was looked for, except any that an order of spins or orbitals brings, so the crystal may be unstable against one.", "The values with spin–orbit coupling rest on a further run, with no atom moved and the spins started along c. All the others leave it out.", "The hull is built from a list of measured and predicted phases of these elements, in the same method. Most of those were relaxed by a learned potential and then loosely by DFT, which in a few left the potential's cell as it was.", "In our tests the cohesive energies of 22 transition metals missed by 0.4 eV per atom on average, and a compound carries its elements' errors in proportion.", "The states at the Fermi level are averaged over about 0.1 eV.", "A label such as Sc1 counts that element's sites, in the structure's order.", "The formation energy is relative to hcp Sc (ferromagnetic in r²SCAN, unlike the real metal; the moments lower that metal by about 40 meV per Sc atom), diamond Si and trigonal Te.", "Our list of phases has no other structure of this formula, so none was compared."], "caution": "Some of these results are doubtful; see the notes after them.", "values": {"formation_energy_eV_per_atom": -1.244, "energy_above_hull_meV_per_atom": 23, "cohesive_energy_eV_per_atom": 4.63, "band_gap_eV": 0.0, "states_at_fermi_level_per_eV_per_atom": 0.43, "unenhanced_sommerfeld_coefficient_mJ_per_K2_per_mol_of_atoms": 1.02, "density_g_per_cm3": 5.14, "volume_Å3_per_atom": 24.67, "magnetic_order": "ferromagnetic", "kind_of_order_is_decided_in_this_method": false, "net_moment_μB_per_formula_unit": 0.72, "formation_energy_with_spin_orbit_eV_per_atom": -1.236, "band_gap_with_spin_orbit_eV": 0.0, "states_at_fermi_level_with_spin_orbit_per_eV_per_atom": 0.44, "dimensions_of_bonding": 3, "is_polar": false, "nearest_neighbours_Å": {"Sc–Si": 2.6, "Sc–Te": 2.91}, "neighbours": {"Sc1": "2 Si at 2.89 Å and 4 Te at 2.95 Å", "Sc2": "1 Si at 2.60 Å, 5 Te at 2.91 to 3.17 Å and 2 Sc at 3.68 Å", "Si": "6 Sc (4 at 2.60 and 2 at 2.89 Å) [octahedron, uneven bonds]", "Te": "6 Sc at 2.91 to 3.17 Å"}, "lowest_mixture_of_other_formulas": [{"formula": "Sc5Te6", "space_group": "P-3m1", "share_of_atoms": 0.733, "formation_energy_eV_per_atom": -1.433, "structure_is_by_analogy": true}, {"formula": "Sc5Si3", "space_group": "P6_3/mcm", "share_of_atoms": 0.267, "formation_energy_eV_per_atom": -0.81, "structure_is_from": "the Materials Project"}], "energy_above_that_mixture_meV_per_atom": 23}, "structure": {"cell": {"a": 9.244, "c": 5.775}, "sites": [["Sc", "2a", 0, 0, 0], ["Sc", "8h", 0.2337, 0.408, 0], ["Si", "2b", 0, 0, 0.5], ["Te", "8h", 0.0932, 0.6948, 0]], "relaxed_in": "r²SCAN", "before_relaxation": {"source": "a calculated one from the Alexandria database", "space_group": "I4/m", "cell": {"a": 9.244, "c": 5.767}, "sites": [["Sc", "2a", 0, 0, 0], ["Sc", "8h", 0.234, 0.4058, 0], ["Si", "2b", 0, 0, 0.5], ["Te", "8h", 0.0915, 0.6935, 0]]}}, "notes_on_the_results": {"notes": ["Through its 4 Te, Sc1 shares edges with 4 Sc, and corners with 12 Sc (Sc–Te–Sc 83 to 171°). Through its 5 Te, Sc2 shares edges with 8 Sc, and corners with 9 Sc (Sc–Te–Sc 77 to 175°). That count leaves out Si.", "The relaxed crystal is itself among the listed phases, one from Alexandria.", "The magnetic order is undecided, since the lowest states are too close to rank with confidence. DFT often gives a metal weak moments that the real one lacks, so this one's may not be real."]}, "run_times": {"relaxation_and_ground_state": ["The learned potential PET-MAD, first guess at the structure, which DFT may not use (10 atoms): 9 s on 4 vCPUs (Intel Xeon).", "r²SCAN single point, 7 runs (10 atoms): from 7 s (192 k-points, light settings) to 15 s (360 k-points) on 4 vCPUs (AMD EPYC), summing to 81 s.", "r²SCAN single point, 8 runs (spin-polarised): from 10 s (10 atoms, 360 k-points) to 31 s (20 atoms, 96 k-points, light settings) on 16 vCPUs (AMD EPYC), summing to 2.4 min.", "r²SCAN relaxation, 2 runs (10 atoms, 160 k-points): 7 s (5 steps) and 14 s (spin-polarised, 4 steps) on 16 vCPUs (AMD EPYC).", "r²SCAN single point with band energies (10 atoms, 360 k-points, bands at 125 k-points, spin-polarised): 17 s on 16 vCPUs (AMD EPYC).", "r²SCAN single point with density of states (10 atoms, 5×5×5 k-mesh, 10×10×10 k-mesh for the density of states, spin-polarised): 14 s on 16 vCPUs (AMD EPYC).", "r²SCAN+SOC single point with density of states (10 atoms, 5×5×5 k-mesh, 10×10×10 k-mesh for the density of states): 2.1 min on 16 vCPUs (AMD EPYC).", "Together these used 92 vCPU-minutes."]}}